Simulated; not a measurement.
{"formula": "Ta4W3Pt", "space_group": "Pmmm", "property": "orbital make-up of the electronic states", "method": {"name": "r²SCAN, with Löwdin's projections of the states", "program": "our DFT code", "known_error": "In our tests on 61 crystals, our DFT code and VASP agreed within 0.05 eV on a centre and 1 point on a share nine times in ten, but another choice of orbitals often changes a share by 10 to 60% of itself, and typically moves a centre by 0.1 eV, or by 0.3 for an early metal's d and 0.7 for a metal's p."}, "notes": ["Our DFT code projects the states on free atoms' orbitals, made orthogonal by Löwdin's method, and our own script averages over energy, so counts and shares are approximate.", "A shell's centre is the mean energy of the middle 80% of its filled states, over all its element's atoms, and its marks are the means around their 10% and 90% points. Its count includes its share of the bonds, so a formally empty shell has one too.", "Energies are from the Fermi level, and states are counted down to −12 eV, or −17 for Ta 5d and W 5d. A shell may have gaps between its marks, so its centre is a mean and needn't be a level. Weight in a distant band can pull a mark far out, and the centre too.", "Densities of states are of both spins, and are converged to about 5%, except beside narrow peaks and in dips. Those at the Fermi level are averaged over about 0.1 eV, so beside a steep edge they take in its tail.", "The rest of the states lies in shells that aren't named, such as most elements' outer s, or in no orbital, as between the atoms. Most metals' empty p shells aren't projected on, so their neighbours' counts and shares take in part of that weight.", "These states are calculated without spin–orbit coupling, which would split Pt 5d, Ta 5d and W 5d."], "values": {"filled_shells": {"Ta 5d": {"electrons_per_atom": 3.9, "centre_eV": -2.65, "lower_mark_eV": -5.3, "upper_mark_eV": -0.8}, "W 5d": {"electrons_per_atom": 5.1, "centre_eV": -2.29, "lower_mark_eV": -4.6, "upper_mark_eV": -0.7}, "Pt 5d": {"electrons_per_atom": 8.7, "centre_eV": -4.67, "lower_mark_eV": -5.9, "upper_mark_eV": -2.3}}, "states_at_the_fermi_level_per_eV_per_atom": 0.56, "mean_states_per_eV_per_atom_in_ranges_from_the_fermi_level": {"−1.5 to 0 eV": 0.91, "−0.3 to 0 eV": 0.58, "0 to 0.3 eV": 0.62, "0 to 1.5 eV": 0.54}, "shares_at_the_fermi_level_percent": {"Ta 5d": 40, "W 5d": 35, "Pt 5d": 9, "the rest": 16}, "states_at_the_fermi_level_per_eV_per_atom_of_its_element": {"Ta 5d": 0.45, "W 5d": 0.53, "Pt 5d": 0.39}}, "structure": {"cell": {"a": 3.266, "b": 4.553, "c": 9.01}, "sites": [["Ta", "1a", 0, 0, 0], ["Ta", "1c", 0, 0, 0.5], ["Ta", "2r", 0, 0.5, 0.2461], ["W", "1f", 0.5, 0.5, 0], ["W", "2s", 0.5, 0, 0.2558], ["Pt", "1h", 0.5, 0.5, 0.5]], "relaxed_in": "r²SCAN", "starting_structure": "a calculated one from the Alexandria database"}, "ground_state": {"method": "r²SCAN", "program": "our DFT code", "energy_above_hull_meV_per_atom": 50, "magnetic_order": "none"}, "notes_on_the_results": {"notes": ["Within 1.5 eV of the Fermi level the density of states, per eV and atom and averaged over about 0.1 eV, is highest (1.50) at −1.20 eV. Within 1.5 eV of the Fermi level it is lowest (0.36) at +1.05 eV."]}, "run_times": {"this_property": ["Our DFT code, r²SCAN single point with density of states (8 atoms, 352 k-points, 2,400-point k-mesh for the density of states): 24 s on 16 vCPUs (AMD EPYC)."]}}